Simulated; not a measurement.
{"formula": "Ti8AlC4", "space_group": "I4/m", "property": "dilute substitutional solute", "of": {"solute": "Cu"}, "method": {"name": "r²SCAN supercell, relaxed in a fixed cell and corrected for its strain", "program": "dft", "known_error": "In pure non-magnetic metals, plain r²SCAN missed 22 measured heats of solution by 0.13 eV on average and up to 0.5, 32 changes of volume by 0.6 Å³ and up to 3.8, with transition metals' the worst, and 18 bindings with a vacancy by 0.07 eV and up to 0.2, and all three heats at saturation were 0.3 to 0.7 eV too high; no compound was checked."}, "notes": ["One atom of Cu took the place of one of Al or Ti or C in a supercell of 65 atoms that repeats every 10.6 Å, and the atoms were relaxed in the fixed cell. Each of four unlike sites was calculated.", "An element's sites are numbered in the order in which the structure lists them."], "values": {"replaces": "Al", "heat_of_solution_from_its_element_eV": 0.46, "chemical_potential_of_the_replaced_atom_for_that_heat_from_its_element_eV": -0.95, "heat_of_solution_at_saturation_eV": 0.69, "change_of_volume_Å3_per_solute_atom": -2.5}, "structure": {"cell": {"a": 10.59, "c": 3.114}, "sites": [["Ti", "8h", 0.0417, 0.3416, 0], ["Ti", "8h", 0.3113, 0.3517, 0], ["Al", "2a", 0, 0, 0], ["C", "8h", 0.1548, 0.6764, 0]], "relaxed_in": "r²SCAN", "starting_structure": "a calculated one from the Alexandria database"}, "ground_state": {"method": "r²SCAN", "program": "dft", "energy_above_hull_meV_per_atom": 34, "magnetic_order": "none"}, "notes_on_the_results": {"notes": ["Its heat of solution on Al is 0.46 eV, counted from fcc Cu (space group Fm-3m). By these energies the host lies above a mixture of other phases, and so can't grow in equilibrium. The conditions that those would set stand in for its growth, with a chemical potential, counted from the element at 0 K, of −0.95 eV for Al. The heat would be 2.13 eV on Ti1, 2.53 eV on C and 2.92 eV on Ti2. At saturation the heat on Al is 0.69 eV, with chemical potentials, counted from the elements at 0 K, of −0.23 eV for Cu and −0.95 eV for Al, in equilibrium with solid Ti₃Al from the Materials Project, solid Ti₃C₂ from Alexandria, solid Ti₃AlC from the Materials Project and solid Ti₃CuAl₂C (structure by analogy). That heat depends on how stable solid Ti₃C₂ and solid Ti₃CuAl₂C really are, for which only a predicted structure was used. The higher the heat at saturation, the less dissolves. The host lies 34 meV per atom above its competing phases of other formulas, and is taken as level with them for the chemical potentials, which is a convention: setting them by the host and some of those phases could move a heat by many times that much.", "With the Cu on Al, relaxing moves the nearest atoms: 8 Ti by 0.02 Å inwards; 2 Al by 0.03 Å inwards. The Cu stays on the site, and as nearest neighbours has 8 Ti at 2.96 Å and 2 Al at 3.08 Å. By the cell's stress and the host's bulk modulus, each atom of Cu would shrink the crystal by 2.5 Å³, or 19% of a mean atom's volume. The Cu has next to no moment.", "On Ti1 the Cu would change the volume by −4.1 Å³, and has 3 C at 2.03 to 2.07 Å. On C it would change the volume by +4.8 Å³, ends 0.72 Å off the site, and has 6 Ti at 2.22 to 2.62 Å and 2 C at 2.33 Å. On Ti2 it would change the volume by −1.8 Å³, and has 3 C at 2.07 to 2.15 Å.", "No site between the atoms was calculated. Each cell was relaxed again after the Cu had been pushed 0.3 Å off its place, so that no symmetry could hold it. That gained no more than 0.02 eV. A lower form may still have been missed. Zero-point motion and the entropy of vibrations are left out."]}, "run_times": {"this_property": ["Choice of a supercell: 2 s on 16 vCPUs (AMD EPYC).", "r²SCAN single point, 11 runs: from 33 s (65 atoms, 16 k-points, spin-polarised) to 6.2 min (65 atoms, 200 k-points) on 16 vCPUs, summing to 19 min.", "r²SCAN relaxation in a fixed cell, 12 runs (65 atoms, 16 k-points): from 12 s (4 steps) to 99 s (5 steps) on 16 vCPUs, summing to 9.0 min.", "Together these used 7.5 vCPU-hours.", "Its runs, timed or not, include those on the perfect crystal, but not any shared ones behind its elements' energies and its competing phases."]}}